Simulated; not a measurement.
{"formula": "LiSrAs", "space_group": "Pnma", "property": "lattice thermal conductivity", "of": {"temperature_K": 600}, "method": {"name": "the phonons' Boltzmann equation with three-phonon, four-phonon and isotope scattering, and wave-like tunnelling between branches, on forces from r²SCAN", "program": "The DFT code, phono3py 4.13 and FourPhonon 1.3, with our own scripts for the force constants", "known_error": "In our test of r²SCAN near 300 K on 7 crystals with such strongly damped phonons, it was typically a factor of 1.4 from the measured value, and mostly too low."}, "notes": ["The conductivity is a mean over directions, for the perfect lattice as it is at 0 K, whether or not that survives to this temperature.", "The force constants were fitted to the forces in 118 randomly displaced supercells, with Born charges found by perturbation theory with r²SCAN.", "The strongest bonds set the cubic forces' share, which says little of a loosely held atom.", "The carriers' medians are weighted by the heat that each mode carries, and that of the free path needn't be the product of the other two. These medians follow whichever modes still carry the heat, so more scattering can raise them.", "Branches are counted from the lowest at each wavevector.", "The phonons' mesh has 637 wavevectors, and a listed mode's share of the heat is that of all its equivalent wavevectors together. The modes nearest Γ also stand for the longer waves that the mesh misses, so their shares, and those of the lowest frequencies, depend on the mesh. The four-phonon rates are sampled at random, so the lifetime and share of a mode that is scattered mostly that way can be far off.", "Tunnelling between branches is in the conductivity, and is left out of the shares of the heat and of the medians.", "Wavevectors q are in the reciprocal axes of the conventional cell.", "The remaining notes are on the crystal's structure and ground state.", "The gap in r²SCAN is typically 20 to 30% too narrow, by our tests."], "caution": "Some of these results are doubtful; see the notes after them.", "structure": {"cell": {"a": 7.632, "b": 4.512, "c": 8.086}, "sites": [["Li", "4c", 0.1533, 0.25, 0.0702], ["Sr", "4c", 0.0078, 0.25, 0.7036], ["As", "4c", 0.2764, 0.25, 0.4048]], "relaxed_in": "r²SCAN", "starting_structure": "a measured one from the Crystallography Open Database"}, "values": {"conductivity_W_per_m_K": 1.2, "conductivity_by_axis_W_per_m_K": {"a": 1.1, "b": 1.6, "c": 0.94}, "isotopically_pure_conductivity_W_per_m_K": 1.2, "conductivity_in_100_nm_grains_W_per_m_K": 1.1, "conductivity_by_axis_within_one_100_nm_grain_W_per_m_K": {"a": 0.99, "b": 1.4, "c": 0.86}, "frequency_below_which_heat_is_carried_in_100_nm_grains_cm-1": {"50%": 62, "90%": 120}, "percent_of_heat_by_the_lowest_three_branches_in_100_nm_grains": 63, "lattice_thermal_diffusivity_mm2_per_s": 0.69, "isochoric_heat_capacity_MJ_per_m3_K": 1.75, "heat_carriers": {"median_free_path_nm": 7.7, "median_speed_km_per_s": 2.4, "median_lifetime_ps": 3.2, "percent_of_heat_capacity_that_carries_half_the_heat": 1.6}, "frequency_below_which_heat_is_carried_cm-1": {"50%": 59, "90%": 116}, "percent_of_heat_by_frequency_cm-1": {"0 to 40": 30, "40 to 60": 21, "60 to 80": 21, "80 to 100": 11, "100 to 120": 8, "120 to 140": 6, "over 140": 3}, "percent_of_heat_by_branch": {"1": 21, "2": 20, "3": 26, "4": 5, "5": 4, "6": 2, "7 to 36": 23}, "modes_that_carry_the_most_heat": [{"branch": 3, "at": "q = (0, 1/13, 0)", "equivalent_wavevectors": 2, "frequency_cm-1": 28, "speed_km_per_s": 4.8, "lifetime_ps": 17, "percent_of_heat": 3.0}, {"branch": 3, "at": "q = (1/7, 1/13, 1/7)", "equivalent_wavevectors": 8, "frequency_cm-1": 48, "speed_km_per_s": 4.4, "lifetime_ps": 5.2, "percent_of_heat": 2.6}, {"branch": 3, "at": "q = (0, 1/13, 1/7)", "equivalent_wavevectors": 4, "frequency_cm-1": 40, "speed_km_per_s": 4.7, "lifetime_ps": 7.5, "percent_of_heat": 2.4}, {"branch": 3, "at": "q = (1/7, 0, 1/7)", "equivalent_wavevectors": 4, "frequency_cm-1": 37, "speed_km_per_s": 4.2, "lifetime_ps": 6.5, "percent_of_heat": 1.7}, {"branch": 3, "at": "q = (1/7, 2/13, 1/7)", "equivalent_wavevectors": 8, "frequency_cm-1": 67, "speed_km_per_s": 4.1, "lifetime_ps": 4.1, "percent_of_heat": 1.5}, {"branch": 2, "at": "q = (1/7, 1/13, 1/7)", "equivalent_wavevectors": 8, "frequency_cm-1": 30, "speed_km_per_s": 2.8, "lifetime_ps": 6.9, "percent_of_heat": 1.4}, {"branch": 3, "at": "q = (1/7, 1/13, 0)", "equivalent_wavevectors": 4, "frequency_cm-1": 40, "speed_km_per_s": 4.5, "lifetime_ps": 4.3, "percent_of_heat": 1.3}, {"branch": 3, "at": "q = (0, 2/13, 1/7)", "equivalent_wavevectors": 4, "frequency_cm-1": 62, "speed_km_per_s": 4.4, "lifetime_ps": 5.7, "percent_of_heat": 1.3}], "heat_capacity_weighted_anharmonic_linewidth_percent_of_frequency": 5.5, "cubic_forces_at_classical_thermal_displacements_percent_of_harmonic": 24, "four_phonon_percent_of_heat_carrying_phonons_scattering": 20, "tunnelling_percent_of_conductivity": 15}, "ground_state": {"method": "r²SCAN", "program": "dft", "energy_above_hull_meV_per_atom": 0, "magnetic_order": "none"}, "notes_on_the_results": {"notes": ["The conductivity would be 26% higher without four-phonon scattering, and 1% lower in the relaxation-time approximation.", "Our own correction for the longest sound waves, which phono3py's mesh samples poorly, gives 8% of the conductivity.", "The grains' walls are taken to scatter every phonon. The conductivity in grains includes 0.18 W/(m K) of tunnelling, which was calculated again with the walls' scattering added to the modes' widths. The values by axis within one grain include tunnelling.", "Tunnelling isn't calculated again for the mean values without four-phonon scattering and with one isotope of each element, but is held at 0.18 W/(m K).", "By the fitted force constants, the lowest optical mode at Γ is 74 cm⁻¹, with 64% of its kinetic energy on Sr and 33% on As; and the lowest mode of the waves that double the cell, at q = (0, 0, 1/2), is 52 cm⁻¹, moving the atoms mostly along a, with 63% of its kinetic energy on Sr and 35% on As. A mode can be low because its atoms are heavy, so these shares needn't show which atom is held most loosely.", "At 600 K its phonons are strongly damped. Heat then also shifts their frequencies, which is left out, and can change the value by a third or more.", "A separate calculation of its harmonic spectrum, by frozen waves, found no imaginary mode at its own wavevectors."]}, "run_times": {"this_property": ["Drawing of randomly displaced supercells: 2 s on 4 vCPUs (AMD EPYC).", "r²SCAN single point, 26 runs (36 atoms): from 17 s to 25 s (both of those: 2×2×2 k-mesh) on 4 vCPUs (AMD EPYC), summing to 9.7 min.", "r²SCAN single point, 96 runs: from 7 s (60 atoms, 4 k-points) to 23 s (60 atoms, 2×2×2 k-mesh) on 16 vCPUs (AMD EPYC), summing to 20 min.", "r²SCAN DFPT permittivity and Born charges with their ground state (12 atoms, 54 k-points, 250-point k-mesh for the density and further k-points of its own for the field's response): 6.2 min on 4 vCPUs (Intel Xeon Platinum 8259CL).", "phono3py and FourPhonon, phonon Boltzmann transport with three-phonon scattering and randomly sampled four-phonon processes, after a fit of force constants to given forces (12 atoms, 637 three-phonon q-points): 2.5 min on 16 vCPUs (AMD EPYC).", "Together these used 7.0 vCPU-hours."]}}